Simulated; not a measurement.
{"formula": "IrAg2Sn8", "space_group": "P-1", "property": "Mössbauer parameters", "of": {"nucleus": "119Sn"}, "method": {"name": "r²SCAN", "program": "dft", "known_error": "In our tests its isomer shifts missed 27 measured ones by 0.12 mm/s on average, and its splittings were typically a quarter off, and too large for tin(II)."}, "notes": ["The parameters are for atoms at rest. Velocities are for the γ ray of 23.87 keV. The splitting has the sign of eQVzz, for the excited level's tabulated quadrupole moment Q of −132 mb (Stone, IAEA, INDC(NDS)-0833, 2021). A site's number counts its element's sites in the structure's order.", "The isomer shift is against CaSnO₃ or SnO₂, from the density at the nucleus by a straight line that is fitted to the measured shifts of 27 sites. How well it ranks similar crystals hasn't been tested.", "Spin–orbit coupling is left out, which can move the gradients at and beside Ir and Sn. In our tests it moved some heavy elements' by next to nothing, and Bi's in Bi₂Se₃ by over half.", "Where the asymmetry is near 1, the signs and Vzz's axis say little.", "The remaining notes are on the crystal's structure and ground state.", "r²SCAN puts grey tin, the reference for Sn, about 0.1 eV per atom too far below white tin, the metal (against the real difference in Mehl et al., arXiv:2010.07168). So a metal's formation energy can be about 0.1 eV too high for each Sn atom, as our fit to measured intermetallics also finds, with a wide scatter. That changes its energy above the hull only where elemental Sn is a competing phase."], "values": {"sites": {"Sn1": {"isomer_shift_mm_per_s": 2.45, "quadrupole_splitting_mm_per_s": -1.64, "Vzz_1e21_V_per_m2": 18.0, "asymmetry": 0.78, "Vzz_axis": "at 84° to its shortest bond (to Ir)"}, "Sn2": {"isomer_shift_mm_per_s": 2.11, "quadrupole_splitting_mm_per_s": 0.68, "Vzz_1e21_V_per_m2": 7.17, "asymmetry": 0.97}, "Sn3": {"isomer_shift_mm_per_s": 2.43, "quadrupole_splitting_mm_per_s": 0.85, "Vzz_1e21_V_per_m2": -9.11, "asymmetry": 0.91, "Vzz_axis": "at 22° to its shortest bond (to Ag)"}, "Sn4": {"isomer_shift_mm_per_s": 2.3, "quadrupole_splitting_mm_per_s": -1.36, "Vzz_1e21_V_per_m2": 15.0, "asymmetry": 0.78, "Vzz_axis": "at 87° to its shortest bond (to Ir)"}}, "mean_isomer_shift_mm_per_s": 2.32}, "structure": {"cell": {"a": 4.605, "b": 7.592, "c": 8.218, "alpha": 81.34, "beta": 88.62, "gamma": 88.57}, "sites": [["Ir", "1a", 0, 0, 0], ["Ag", "2i", 0.4226, 0.1881, 0.4644], ["Sn", "2i", 0.0736, 0.9009, 0.3346], ["Sn", "2i", 0.0885, 0.3613, 0.9059], ["Sn", "2i", 0.4252, 0.5438, 0.3182], ["Sn", "2i", 0.4876, 0.8597, 0.8731]], "relaxed_in": "r²SCAN", "starting_structure": "a calculated one from the Alexandria database"}, "ground_state": {"method": "r²SCAN", "program": "dft", "energy_above_hull_meV_per_atom": 132, "magnetic_order": "none"}, "notes_on_the_results": {"notes": ["At Sn2 the asymmetry is so near 1 that the quadrupole splitting and Vzz have no sign.", "By Löwdin's projections, Sn1's valence shell holds 1.60 s and 2.60 p electrons, of which the p orbital along the axis of Vzz holds 0.71 electrons, and the two across it 0.95 each on average; Sn3's valence shell holds 1.55 s and 2.57 p electrons, of which the p orbital along the axis of Vzz holds 0.94 electrons, and the two across it 0.82 each on average; Sn4's valence shell holds 1.56 s and 2.50 p electrons, of which the p orbital along the axis of Vzz holds 0.72 electrons, and the two across it 0.89 each on average. These counts move charge from anions to cations, so they compare only between sites with like neighbours, and to about 0.03 electron. In our tests such counts followed large changes of a gradient, but not always those of about 10%. In a few test crystals an s electron was worth about +3.6 mm/s of shift, and a p electron −0.4."]}, "run_times": {"this_property": ["r²SCAN single point with electric field gradients, 2 runs (11 atoms): 47 s (330 k-points) and 1.8 min (672 k-points) on 16 vCPUs (Intel Xeon).", "r²SCAN single point (11 atoms, 330 k-points): 58 s on 16 vCPUs (Intel Xeon).", "Together these used 57 vCPU-minutes."]}}